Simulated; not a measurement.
{"title": "Cl₂ breaking the Ge–Si back bond of (*Ge)(*Si)(*SiCl)GeCl, on Si₀.₅Ge₀.₅(100)-(2×1), with one Cl on each dimer atom, at site 5", "sort": "cleavage of a back bond", "process": "chemical etching, by neutral molecules or atoms in a vacuum, with no ions, light or solvent", "equation": "(*Ge)(*Si)(*SiCl)GeCl + Cl₂(g) → (*Ge)(*SiCl)GeCl₂ + *SiCl", "notation": "A star marks an atom that is bound to the rest of the solid, a dot a dangling bond, and (g) one molecule or atom in the gas.", "surface": "Si₀.₅Ge₀.₅(100)-(2×1), with one Cl on each dimer atom.", "molecules": ["Cl₂, chlorine"], "series": [{"series": "A molecule breaks one of a surface atom's bonds (the proton's relay: none; the surface: Si₀.₅Ge₀.₅(100)-(2×1), with one Cl on each dimer atom; the site: 5; the bond: to *Si (a back bond); the atom's end groups: Cl; the atom's bonds to the solid: 3)", "what_changes": "the etchant", "here": "Cl₂"}, {"series": "A molecule breaks one of a surface atom's bonds (the etchant: Cl₂; the proton's relay: none; the surface: Si₀.₅Ge₀.₅(100)-(2×1), with one Cl on each dimer atom; the site: 5; the atom's end groups: Cl; the atom's bonds to the solid: 3; the kind of bond: one to the solid)", "what_changes": "the bond", "here": "to *Si (a back bond)"}, {"series": "A molecule breaks one of a surface atom's bonds (the etchant: Cl₂; the proton's relay: none; the atom's end groups: Cl; the atom's bonds to the solid: 3; the kind of bond: one to the solid)", "what_changes": "the surface and its site, and where an atom has unlike bonds the one that breaks", "here": "Si₀.₅Ge₀.₅(100)-(2×1), with one Cl on each dimer atom; site 5; (*Ge)(*Si)(*SiCl)GeCl; bond to *Si (a back bond)"}, {"series": "A molecule breaks one of a surface atom's bonds (the etchant: Cl₂; the proton's relay: none; the surface: Si₀.₅Ge₀.₅(100)-(2×1), with one Cl on each dimer atom; the site: 5; the atom's end groups at first: Cl; the kind of bond: one to the solid; the earlier steps' gas: Cl₂)", "what_changes": "the number of earlier steps on that atom, and where an atom has unlike bonds the one that breaks", "here": "0, (*Ge)(*Si)(*SiCl)GeCl, bond to *Si (a back bond)"}, {"series": "A molecule breaks one of a surface atom's bonds (the etchant: X₂; the proton's relay: none; the surface: Si₀.₅Ge₀.₅(100)-(2×1), with one X on each dimer atom; the site: atom 54, (*Ge)(*Si)(*SiX)GeX; the bond: to *Si (a back bond); the atom's end groups: X; the atom's bonds to the solid: 3)", "what_changes": "the halogen X", "here": "Cl"}], "method": {"slab": "The slab was cut from the bulk crystal, with 7 atomic layers and an H-capped back. The lowest 2 layers and their H are held. For this record DFT relaxed all but the 32 held atoms of the slab's 80 (Ge₂₈Si₂₈H₁₆Cl₈), in a periodic cell of 11.07 by 11.07 Å at 90° (1.22 nm²) that is 27.5 Å high. The cell's sides and the held atoms' places were set beforehand, with our DFT code, another plane-wave PAW code.", "dft": "Plane-wave PAW DFT in VASP 6.6.1, with a cutoff of 500 eV, a 2×2 mesh of k-points shifted from Γ by 0.5 and 0.5 of a step, Gaussian smearing of 0.01 eV and a dipole correction. Each gas is one molecule in a box, at the same cutoff. The PAW datasets are VASP's Cl_h, Ge_GW, Ge_d, H_GW and Si, whose projectors are applied in real space on slabs. Of an element's two, the one with the d shell as valence is for its atoms in the bonds that the search named, those that leave, those bound to N, O or F before the step, and a gas's. Structures were converged on r²SCAN+rVV10's own forces, to 0.03 eV/Å unless a doubt says otherwise, by our optimiser, in which a learned potential only chooses the next point. Each energy is then a single point from a fresh start, with its total moment held at a whole number. Where a closed shell on a slab had orbitals that polarise easily, or a narrow gap, a start with opposed moments was tried too, and a triplet if that won, if the gap was narrow or, in r²SCAN+rVV10, if one atom had filled and empty levels close together. A molecule with a small gap was tried at other total moments. Other methods began from r²SCAN+rVV10's moments, and on a slab kept an open shell's total. The lowest state is given, and that search can miss a lower one. The values in HSE06-D3(BJ), rev-vdW-DF2 and RPBE are such single points on r²SCAN+rVV10's structures, and not those methods' own minima or saddles. RPBE has no dispersion term, so can put a state that dispersion binds, as it does a large adsorbed molecule, far too high. Short launches in RPBE start each run, seed its spins, and print the charges of r²SCAN+rVV10's orbitals, which they then hold still. Their energies and forces, of which VASP can warn, aren't used. HSE06's exact exchange is on VASP's coarser grid (PRECFOCK = Fast), which by an estimate puts about 1% of such cases off by 0.02 to 0.05 eV, or over 10% of a small value.", "search": "Paths were searched with the potential PET-MAD (PET-MAD-S 1.6, learned from r²SCAN without spin), with D3(BJ) added. From 1 choice of reacting atoms it relaxed 105 poses with the bonds half made, tried to climb from 11 of them to saddles, and drove the bonds from 26 other starts, and found 6 paths, repeats included. 3 of the lowest paths were then tried in DFT. A path, or another reaction altogether, may exist. Beside those counts, a second search from 27 new starts, with another learned potential, offered DFT no further path. Paths that begin after some other reaction were refused. That was so for 14 of the first search's tries, so another reaction may come first. Products with no other broken bond were also sought from every side of the bond. A further try sought open lines along which to lead the etchant to the bond, but none looked promising in PET-MAD, so DFT followed none.", "zero_point_terms": "They are harmonic, from the vibrations of 10 atoms at and around the reacting bonds, with all the others held. DFT's are from central differences of 0.03 Å, which soften the turning of an X–H, so that a free H₂'s or HF's reads up to about 200i cm⁻¹. "}, "known_errors": ["Where 17 saddles from the same search were set against experiments, mostly for small molecules on silicon and metals, r²SCAN+rVV10's energy from the gas was off by 0.38 eV on average (70% of their mean size), and too low in 16. Against seven measured activation energies of eliminations from silanes, halodisilanes and germanes in the gas, r²SCAN+rVV10 with zero-point terms was off by 0.18 eV on average (8%), and missed our mark on the changes between like reactions (0.28 eV off, or about 100% of their mean size). On those molecules ωB97M-V (7%) and CCSD(T) (5%) met our marks. The highest step of one atom's removal didn't predict the measured activation energies of eight whole etches of Si and SiO₂, and missed our mark. Three of those, all by halogens or their atoms, had a stage for which no path to a stable product was found, and the other five were off by 0.8 eV on average (about 80%). These checks, and any counts of repeated searches, are from calculations in our DFT code, another code. The quickest 26 of 28 steps that were searched afresh in both codes had the same sort of outcome, though in one a search found only a part of the path. Their r²SCAN+rVV10 barriers and other energies differed by a mean 0.018 eV (under 2%), and by at most 0.05 eV but for two reaction energies (0.13 and 0.28 eV), whose searches probably found different products. The other 2 weren't compared.", "In a random 44 steps with a whole barrier, a harder search from another seed moved that by a mean 0.04 eV (3%), and lowered no highest saddle by over 0.05 eV, but in two it found only a barrier 0.3 or 0.5 eV (5 or 48%) higher. Of eight with a partial or stray path, it lowered one by 1.05 eV (75% of those barriers' mean). Of 11 with no barrier, it gave a saddle in one. ", "Energies are electronic ones, extrapolated to no smearing, with no zero-point, thermal or entropy terms and no spin–orbit coupling. They hold for this slab and coverage, and the slab's size wasn't varied for this case."], "doubts": ["In this step both of the molecule's halves form new bonds. A step in which one atom is taken and the rest escapes as a radical wasn't searched, and may be easier.", "The alloy is one random arrangement, with each layer half Ge and every dimer Si–Ge, whereas Ge gathers at a real face."], "reacting_bonds": {"mechanism_searched": "The reacting Ge atom gains Cl, and the Si atom from which it parts gains Cl.", "where_the_product's_search_began": "directly", "bonds_to_form": ["Ge54–Cl81", "Si43–Cl82"], "bonds_to_break": ["Cl81–Cl82", "Ge54–Si43"]}, "outcome": "No path for this step was found, so the barrier is unknown. The search ended thus: “The search hadn't ended after 386 DFT calculations.” The product is the lowest that a separate search with the potential found, relaxed by DFT.", "values": [{"quantity": "barrier", "definition": "No path was found.", "eV": null}, {"quantity": "adsorption energy", "definition": "The energy of the adsorbed complex less that of the reactants apart. It's negative where the gas binds, before it reacts. Only places near the reacting sites were searched.", "eV": {"r²SCAN+rVV10": -0.2, "HSE06-D3(BJ)": -0.2, "rev-vdW-DF2": -0.2, "RPBE": 0.12}, "agreement": "The slab's 3 methods with dispersion agree on the sign, and span 0.00 eV, or 0% of r²SCAN+rVV10's value. RPBE, without dispersion, has the opposite sign to r²SCAN+rVV10.", "zero_point_term_to_add_eV": {"r²SCAN+rVV10": 0.01}}, {"quantity": "reaction energy", "definition": "The energy of the surface after the step less that of the reactants apart. It's negative where the step releases energy.", "eV": {"r²SCAN+rVV10": -1.64, "HSE06-D3(BJ)": -1.47, "rev-vdW-DF2": -1.6, "RPBE": -0.21}, "agreement": "The slab's 3 methods with dispersion agree on the sign, and span 0.17 eV, or 10% of r²SCAN+rVV10's value. RPBE, without dispersion, has the same sign as r²SCAN+rVV10.", "zero_point_term_to_add_eV": {"r²SCAN+rVV10": 0.04}}], "states": {"about": "All of these are r²SCAN+rVV10's, unless a key names another method. An atom's number is its place in the cell, and a bonded neighbour is any atom within about 1.3 times the sum of the covalent radii, which at a saddle can be a mere contact. Energies count from the surface before the step, with any arriving gas far away. A slab's gap and edges are those of the whole thin slab at its k-points, surface states and underside included, so they aren't the material's own. Those points omit Γ, so they can overstate even the slab's gap, and serve only to compare states. Where a molecule has no bound empty level, its LUMO is a state of its box. The dipole is the whole cell's, and is positive where its positive end is on top. Bader's charges are left out where their basins were doubtful, and on a slab with covalent bonds between like atoms, where their signs can mislead. Hirshfeld's are on another scale, and are usually several times smaller. ", "in_order": [{"state": "the surface before the step", "is": "a minimum", "lengths_Å": {"Ge54–Si43": 2.41}, "bonded_neighbours_Å": {"Si43": "Si51 2.35, Si35 2.37, Si34 2.38, Ge54 2.41", "Ge54": "Cl78 2.16, Si43 2.41, Si55 2.47, Ge46 2.44"}, "hirshfeld_charges_e": {"Si43": -0.01, "Ge54": 0.1}, "gap_eV": {"r²SCAN+rVV10": 1.48, "HSE06-D3(BJ)": 1.89}, "band_edges_from_the_vacuum_eV": {"r²SCAN+rVV10": {"highest_filled": -6.3, "lowest_empty": -4.82}, "HSE06-D3(BJ)": {"highest_filled": -6.56, "lowest_empty": -4.67}}, "dipole_e_Å": -0.9}, {"state": "the arriving gas", "is": "a molecule of Cl₂", "lengths_Å": {"Cl81–Cl82": 1.99}, "bonded_neighbours_Å": {"Cl81": "Cl82 1.99", "Cl82": "Cl81 1.99"}, "hirshfeld_charges_e": {"Cl81": 0.0, "Cl82": 0.0}, "homo_lumo_gap_eV": {"r²SCAN+rVV10": 3.5, "HSE06-D3(BJ)": 4.8}}, {"state": "the adsorbed complex", "is": "a minimum off the path, the lowest that was found with the gas whole, which may lie at another site", "energy_eV": -0.2, "lengths_Å": {"Cl81–Cl82": 2.0, "Cl81–Cl80": 3.12, "Cl81–Cl75": 3.61}, "bonded_neighbours_Å": {"Cl75": "Si51 2.04", "Cl80": "Ge56 2.18", "Cl81": "Cl82 2.00", "Cl82": "Cl81 2.00"}, "hirshfeld_charges_e": {"Cl75": -0.06, "Cl80": -0.12, "Cl81": -0.01, "Cl82": -0.01}, "gap_eV": {"r²SCAN+rVV10": 1.48, "HSE06-D3(BJ)": 1.89}, "dipole_e_Å": -0.96}, {"state": "the surface after the step", "is": "a minimum", "energy_eV": -1.64, "lengths_Å": {"Ge54–Cl81": 2.19, "Si43–Cl82": 2.11, "Cl81–Cl82": 3.14, "Ge54–Si43": 3.83}, "bonded_neighbours_Å": {"Si43": "Cl82 2.11, Si34 2.34, Si51 2.36, Si35 2.44", "Ge54": "Cl78 2.17, Cl81 2.19, Si55 2.39, Ge46 2.62", "Cl81": "Ge54 2.19", "Cl82": "Si43 2.11"}, "hirshfeld_charges_e": {"Si43": 0.09, "Ge54": 0.19, "Cl81": -0.11, "Cl82": -0.04}, "gap_eV": {"r²SCAN+rVV10": 1.47, "HSE06-D3(BJ)": 1.9}, "band_edges_from_the_vacuum_eV": {"r²SCAN+rVV10": {"highest_filled": -6.41, "lowest_empty": -4.94}, "HSE06-D3(BJ)": {"highest_filled": -6.71, "lowest_empty": -4.81}}, "dipole_e_Å": -0.94}]}, "structures": {"about": "Positions in Å of the reacting groups and the atoms that hold them, with the vacuum along +z. The minima and saddles are r²SCAN+rVV10's. The slab is periodic in its plane, so two bonded atoms may be printed a cell apart.", "the surface before the step": "Si34 5.53 8.31 12.64; Si35 2.77 11.05 12.39; Si43 4.10 9.77 13.86; Ge46 1.29 6.96 13.93; Si51 5.01 11.51 15.14; Ge54 2.25 8.87 15.10; Si55 0.48 10.60 15.09; Cl78 2.75 8.39 17.15", "the surface after the step": "Si34 5.69 8.34 12.47; Si35 2.76 10.91 12.52; Si43 4.41 9.71 13.87; Ge46 1.21 7.10 14.18; Si51 5.09 11.55 15.17; Ge54 1.27 9.04 15.95; Si55 0.04 10.90 15.09; Cl78 0.04 8.33 17.59; Cl81 2.78 10.06 17.15; Cl82 4.16 8.06 15.16"}, "run_times": ["search for the step's paths with the learned potential PET-MAD and D3(BJ), 2 runs (82 atoms): 1,559 to 5,456 s each on 16 vCPUs (AMD EPYC).", "starts for a second search with the learned potential PET-MAD and D3(BJ), 2 runs (82 atoms): 156 to 221 s each on 8 vCPUs (AMD EPYC, Intel Xeon).", "searches for saddles and their ends with a learned potential, and not DFT, 2 runs (82 atoms): 33 to 224 s each on one shared H100.", "search for the lowest product with the learned potential PET-MAD and D3(BJ) (82 atoms): 118 s on 16 vCPUs (Intel Xeon).", "single points of a molecule or a capped cluster in HSE06-D3(BJ), ωB97M-V, r²SCAN+rVV10, in a triple-zeta basis, in PySCF, 4 runs (23 to 25 atoms): 306 to 464 s each on 16 vCPUs (AMD EPYC, Intel Xeon).", "single points of a molecule or a capped cluster in HSE06-D3(BJ), ωB97M-V, r²SCAN+rVV10, in a triple-zeta basis, in PySCF (2 atoms): 11 s on 8 vCPUs (Intel Xeon).", "search for open lines to the bond with the learned potential PET-MAD and D3(BJ) (82 atoms): 331 s on 16 vCPUs (Intel Xeon).", "search for an intact product with the learned potential PET-MAD and D3(BJ) (82 atoms): 258 s on 16 vCPUs (Intel Xeon)."]}